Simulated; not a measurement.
{"formula": "LaPdBi", "space_group": "F-43m", "property": "the elastic constants, and the bulk, shear and Young's moduli", "method": {"name": "small strains, starting from the crystal as relaxed in BEEF-vdW", "program": "VASP 6.6.1", "run_in": "BEEF-vdW", "as_run": ["VASP strained the relaxed crystal, in BEEF-vdW."], "in_general": "The cell is strained slightly along each independent direction, its atoms are relaxed, and the elastic constants are read from the stresses, in the ground state's own method and magnetic order. The moduli are Hill's means for a dense polycrystal at 0 K. They say how a perfect crystal gives at first, and nothing of when it yields or breaks. Our DFT code, VASP or ABINIT gives the forces and stresses, and our own scripts fit the constants to them. Outside our DFT code they also relax the atoms, and they correct VASP's stress for its cutoff."}, "notes": ["VASP strained the relaxed crystal, in BEEF-vdW."], "values": {"bulk_modulus_in_GPa": 64, "shear_modulus_in_GPa": 29, "Young's_modulus_in_GPa": 76}, "structure": {"cell": {"a": 7.015}, "sites": [["La", "4a", 0, 0, 0], ["Pd", "4c", 0.25, 0.25, 0.25], ["Bi", "4b", 0.5, 0.5, 0.5]], "relaxed_in": "BEEF-vdW", "starting_structure": "a calculated one from the Materials Project"}, "notes_on_the_results": {"notes": ["Elastic constants in GPa (atoms relaxed under strains of about 1%): C₁₁ = 110, C₁₂ = 41.2, C₄₄ = 26.1.", "A polycrystal, by Hill's mean: bulk modulus 64.1 GPa, shear modulus 29.1 GPa, Young's modulus 75.9 GPa, Poisson's ratio 0.30."]}, "run_times": {"this_calculation": ["The learned potential PET-OMat, finite-difference Hessian to precondition DFT's relaxation, 2 runs (3 atoms): 10 to 15 s each on 4 vCPUs (Intel Xeon).", "VASP, BEEF-vdW relaxation in a fixed cell for the elastic constants, 2 runs (3 atoms, 15×15×15 k-mesh): 4.5 min (2 steps) and 8.5 min (3 steps) on 16 vCPUs.", "Together these used 3.5 vCPU-hours."]}}